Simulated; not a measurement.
{"formula": "Be4Si2O7(OH)2", "space_group": "Cmc2_1", "property": "the elastic constants, and the bulk, shear and Young's moduli", "method": {"name": "small strains, starting from the crystal as relaxed in r²SCAN", "program": "VASP 6.6.1", "run_in": "r²SCAN", "as_run": ["VASP strained the relaxed crystal, in r²SCAN."], "by_quantity": ["bulk modulus: r²SCAN, Hill's mean"], "in_general": "The cell is strained slightly along each independent direction, its atoms are relaxed, and the elastic constants are read from the stresses, in the ground state's own method and magnetic order. The moduli are Hill's means for a dense polycrystal at 0 K. They say how a perfect crystal gives at first, and nothing of when it yields or breaks. Our DFT code, VASP or ABINIT gives the forces and stresses, and our own scripts fit the constants to them. Outside our DFT code they also relax the atoms, and they correct VASP's stress for its cutoff."}, "notes": ["VASP strained the relaxed crystal, in r²SCAN."], "values": {"bulk_modulus_in_GPa": 74, "shear_modulus_in_GPa": 78, "Young's_modulus_in_GPa": 174}, "structure": {"cell": {"a": 8.711, "b": 15.245, "c": 4.571}, "sites": [["Be", "8b", 0.1723, 0.0529, 0], ["Be", "8b", 0.1736, 0.2796, 0.4948], ["H", "4a", 0, 0.1335, 0.7935], ["H", "4a", 0, 0.1997, 0.2803], ["Si", "8b", 0.1749, 0.3858, 0.9964], ["O", "4a", 0, 0.089, 0.944], ["O", "4a", 0, 0.2436, 0.4331], ["O", "4a", 0, 0.4159, 0.9347], ["O", "8b", 0.2065, 0.2906, 0.8444], ["O", "8b", 0.2088, 0.043, 0.3498], ["O", "8b", 0.2099, 0.3756, 0.3443]], "relaxed_in": "r²SCAN", "starting_structure": "a measured one from the Crystallography Open Database"}, "notes_on_the_results": {"notes": ["Elastic constants in GPa (atoms relaxed under strains of about 1%, x along a and y in the plane of a and b): C₁₁ = 223, C₁₂ = 6.8, C₁₃ = 24.4, C₂₂ = 141, C₂₃ = 12.9, C₃₃ = 237, C₄₄ = 94.3, C₅₅ = 58.8, C₆₆ = 64.3.", "A polycrystal, by Hill's mean: bulk modulus 74.1 GPa, shear modulus 78.3 GPa, Young's modulus 174 GPa, Poisson's ratio 0.11."]}, "run_times": {"this_calculation": ["The learned potential PET-OMat, finite-difference Hessian to precondition DFT's relaxation, 7 runs (34 atoms): 17 to 24 s each on 4 vCPUs (AMD EPYC), summing to 2.6 min.", "VASP, r²SCAN relaxation in a fixed cell for the elastic constants, 7 runs (34 atoms, 64 k-points): from 4.4 min (2 steps) to 32 min (7 steps) on 16 vCPUs, summing to 2.2 h.", "Together these used 35 vCPU-hours."]}}